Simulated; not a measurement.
{"formula": "CePmCl5", "space_group": "P2_1/m", "property": "Bader charges", "method": {"name": "r²SCAN+U (U = 1 eV on Ce), with Bader's analysis of the density", "program": "our DFT code", "known_error": "In our tests on ten compounds of lanthanides with 4f in the core, our DFT code's charge on the lanthanide was 0.03 to 0.08 e higher than VASP's, and no other element's differed by more."}, "notes": ["A Bader charge is not an oxidation state: in a salt it's usually smaller, and in an alloy it also counts how the atoms share the space.", "Our own script averages the atoms' charges, and gives any maximum of the density on a bond between two like atoms of a non-metal or metalloid to those atoms.", "The remaining notes are on the crystal's structure and ground state.", "Pm is calculated as trivalent, with its 4f electrons held in the core, so their moment and levels are left out. Its PAW file is pslibrary's, regenerated with an added f projector that was set by agreement with VASP.", "Going by its neighbours Nd and Sm, Pm is probably divalent in salts such as its diiodide, but is held trivalent here. This crystal's salt-forming anions can't take three electrons from each Pm, so it may really hold Pm²⁺, with another gap, volume and energy, or lie above a mixture that does.", "r²SCAN+U can choose the wrong magnetic order, or give one to a crystal that really has none."], "caution": "The crystal's structure or ground state is in some doubt; see the notes after the results.", "values": {"mean_charges_e": {"Ce": 1.84, "Pm": 1.9, "Cl": -0.75}, "mean_basin_volumes_Å3": {"Ce": 21.5, "Pm": 19.4, "Cl": 29.2}}, "structure": {"cell": {"a": 7.348, "b": 4.076, "c": 12.719, "beta": 91.55}, "sites": [["Ce", "2e", 0.0614, 0.25, 0.3353], ["Pm", "2e", 0.5735, 0.25, 0.8428], ["Cl", "2e", 0.1524, 0.25, 0.5674], ["Cl", "2e", 0.3168, 0.25, 0.0135], ["Cl", "2e", 0.657, 0.25, 0.6285], ["Cl", "2e", 0.667, 0.25, 0.2248], ["Cl", "2e", 0.9525, 0.25, 0.8278]], "relaxed_in": "r²SCAN+U (U = 1 eV on Ce)", "starting_structure": "a calculated one from the Alexandria database"}, "ground_state": {"method": "r²SCAN+U", "program": "our DFT code", "energy_above_hull_meV_per_atom": 0, "magnetic_order_without_the_4f_moments_of_Pm": "ferromagnetic", "kind_of_order_is_decided_in_this_method": false}, "notes_on_the_results": {"notes": ["The remaining notes are on the crystal's structure and ground state.", "The magnetic order is undecided, since the lowest states are too close to rank with confidence.", "An order of the f orbitals shifts atoms by up to 0.03 Å, which is averaged out in the structure that is given."]}, "run_times": {"this_property": ["Our DFT code, r²SCAN+U single point with Bader charges (14 atoms, 100 k-points, spin-polarised): 1.9 min on 16 vCPUs (Intel Xeon)."]}}